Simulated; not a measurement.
{"formula": "Mn3CrO6", "space_group": "R-3", "property": "electric field gradients and quadrupole couplings", "method": {"name": "r²SCAN+U (U = 1.7 eV on Mn and 1 eV on Cr)", "program": "dft", "known_error": "In our tests on 74 crystals, none a known magnet or with a U, 83 quadrupole couplings lay typically 10% from the measured ones, but small ones can be far off, and in four salts with nearly degenerate d orbitals Fe's Mössbauer splittings were mostly 1.6 to 3 times too large."}, "notes": ["The gradients are for atoms at rest. Vzz is the tensor's principal value of largest size. A coupling is the size of eQVzz/h, for the isotope's tabulated quadrupole moment Q (Stone, IAEA, INDC(NDS)-0833, 2021). A site's number counts its element's sites in the structure's order.", "The gradients are those of the magnetic state, whose order, uneven filling of the orbitals or slight distortion can give a site a gradient or an asymmetry that the structure's symmetry forbids. Where it makes a site's atoms differ, the largest is given. An NQR line leaves out the hyperfine field of that order, which would split it.", "The remaining notes are on the crystal's structure and ground state.", "In our tests on oxides, the gap in r²SCAN with a U missed measured ones by 0.5 eV on average, and was about as often too wide as too narrow.", "r²SCAN+U can choose the wrong magnetic order, or give one to a crystal that really has none."], "caution": "The crystal's structure or ground state is in some doubt; see the notes after the results.", "values": {"sites": {"Mn": {"Vzz_1e21_V_per_m2": 1.19, "asymmetry": 0.61, "Vzz_axis": "at 53° to its shortest bond (to O)", "isotope": "55Mn", "quadrupole_coupling_size_MHz": 9.46, "highest_NQR_line_MHz": 2.67}, "Cr1": {"Vzz_1e21_V_per_m2": -1.7, "asymmetry": 0.0, "isotope": "53Cr", "quadrupole_coupling_size_MHz": 6.16, "highest_NQR_line_MHz": 3.08}, "Cr2": {"Vzz_1e21_V_per_m2": 1.98, "asymmetry": 0.0, "isotope": "53Cr", "quadrupole_coupling_size_MHz": 7.18, "highest_NQR_line_MHz": 3.59}, "O1": {"Vzz_1e21_V_per_m2": -6.13, "asymmetry": 0.4, "isotope": "17O", "quadrupole_coupling_size_MHz": 3.79, "highest_NQR_line_MHz": 1.1}, "O2": {"Vzz_1e21_V_per_m2": -5.2, "asymmetry": 0.27, "isotope": "17O", "quadrupole_coupling_size_MHz": 3.22, "highest_NQR_line_MHz": 0.952}}}, "structure": {"cell": {"a": 8.611, "c": 9.589}, "sites": [["Mn", "18f", 0.0376, 0.2796, 0.2011], ["Cr", "3a", 0, 0, 0], ["Cr", "3b", 0, 0, 0.5], ["O", "18f", 0.0028, 0.1983, 0.3929], ["O", "18f", 0.0035, 0.1804, 0.873]], "relaxed_in": "r²SCAN+U (U = 1.7 eV on Mn and 1 eV on Cr)", "starting_structure": "a calculated one from the Open Quantum Materials Database"}, "ground_state": {"method": "r²SCAN+U", "program": "dft", "energy_above_hull_meV_per_atom": 67, "magnetic_order": "ferromagnetic"}, "notes_on_the_results": {"notes": ["By Löwdin's projections, Mn's d orbitals hold 5.03 electrons, and dxy + dx²−y² − (dxz + dyz)/2 − dz² is −0.01, with z along the axis of Vzz. These counts move charge from anions to cations, so they compare only between sites with like neighbours, and to about 0.03 electron. A positive imbalance makes Vzz more positive, but uneven p orbitals, which aren't counted, often outweigh it.", "The remaining notes are on the crystal's structure and ground state.", "The crystal lies 67 meV per atom above another structure of this formula, one from our own calculations in space group Ia-3.", "The electrons with a U may settle in several states, and this is the lowest that a search found in this cell."]}, "run_times": {"this_property": ["r²SCAN+U single point with electric field gradients (20 atoms, 196 k-points, spin-polarised): 24 s on 16 vCPUs (AMD EPYC).", "r²SCAN+U single point (20 atoms, 196 k-points, spin-polarised): 27 s on 16 vCPUs (AMD EPYC).", "Together these used 14 vCPU-minutes."]}}